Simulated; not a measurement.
{"formula": "Sr4ScV3O12", "space_group": "I4/mmm", "property": "magnetic ground state among collinear orders", "method": {"name": "r²SCAN+U (U = 1 eV on V)", "program": "dft", "known_error": "On oxides and halides with a U in our tests, it told rightly whether a magnet has a net moment or is an antiferromagnet in 158 of 184, missed measured ordered moments by 0.3 μB on average, and gave an order to 10 of 11 that really have none. Its competing phases and elements may have used any of our builds. Put on one zero, their energies agreed within 0.13 meV per atom in nine of ten, but about one magnetic run in fifty ended in another state."}, "notes": ["The moments are spins alone, and a site's is that within a sphere whose radius is about 0.4 of its atom's shortest bond.", "A label such as V2 counts that element's sites, in the structure's order.", "A U can give moments to a compound with one d electron that really has none, as it does the metal SrVO₃, and VO₂, whose ions really pair.", "With a U, an order of the d orbitals can distort a crystal far more than it really does."], "caution": "Some of these results are doubtful; see the notes after them.", "values": {"magnetic_order": "ferromagnetic", "kind_of_order_is_decided_in_this_method": false, "net_moment_μB_per_formula_unit": 2.0, "magnetisation_T": 0.098, "site_moments_μB": {"V2": 0.72, "V1": 0.16}, "list_of_orders": [{"order": "parallel spins", "energy_meV_per_magnetic_atom": 0}, {"order": "spins opposed in none of the V2–V2 pairs at 3.93 Å and half at 5.49 Å", "energy_meV_per_magnetic_atom": 0.2}, {"order": "spins opposed in none of the V2–V2 pairs at 3.93 Å and all at 5.49 Å", "energy_meV_per_magnetic_atom": 2.4}, {"order": "spins opposed in half of the V2–V2 pairs at 3.93 Å and none at 5.49 Å", "energy_meV_per_magnetic_atom": 6.9}, {"order": "spins opposed in all of the V2–V2 pairs at 3.93 Å and half at 5.49 Å", "energy_meV_per_magnetic_atom": 17.9}]}, "structure": {"cell": {"a": 7.761, "c": 7.868}, "sites": [["Sr", "8f", 0.25, 0.25, 0.25], ["Sc", "2a", 0, 0, 0], ["V", "2b", 0, 0, 0.5], ["V", "4c", 0, 0.5, 0], ["O", "4d", 0, 0.5, 0.25], ["O", "4e", 0, 0, 0.261], ["O", "8i", 0.2639, 0, 0], ["O", "8j", 0.2573, 0.5, 0]], "relaxed_in": "r²SCAN+U (U = 1 eV on V)", "starting_structure": "a calculated one from the Alexandria database"}, "ground_state": {"method": "r²SCAN+U", "program": "dft", "energy_above_hull_meV_per_atom": 35}, "notes_on_the_results": {"notes": ["By their coarse meshes of k-points, the list's energies can be several meV off.", "The crystal's relaxation began in space group Im-3m with 20 atoms in the primitive cell, and didn't keep that symmetry.", "The magnetic order is undecided, since the lowest states are too close to rank with confidence. One of them has opposed spins and no net moment, and the values are for another. The pairs that O bridges at over 140° are V–O–V at 3.88 Å (180°) and 3.93 Å (180°).", "This is the lowest state found from nine collinear starts. The list's distances and energies, per magnetic atom, are from rougher runs with fewer k-points, on the structure relaxed from parallel spins. With the full k-points, and relaxed only where that promised a gain, the best other state lies 0.2 meV per magnetic atom higher. The gap depends on the order: in r²SCAN+U and on the same k-points, another state, with opposed spins and no net moment, has a gap that is 0.24 eV wider. The list leaves out further states, from +8.2 up. The atoms that count as magnetic here are 2/3 of the V.", "The electrons with a U may settle in several states, and this is the lowest that a search found in this cell. The orbitals with a U have less symmetry than the starting structure, and the atoms were free to follow. A run that starts from free atoms' orbitals, with high parallel spins, ends instead in a metal. That lies 2 meV per atom above the lowest state that a search of the orbitals finds, with both on a starting guess that a learned potential had relaxed and DFT hadn't."]}}